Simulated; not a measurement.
{"formula": "NpS2I2", "space_group": "C2/m", "property": "effective masses", "method": {"name": "r²SCAN+rVV10 without spin–orbit coupling or phonons, as the bare bands' conductivity masses, averaged over each edge's carriers at 300 K", "program": "The DFT code and BoltzTraP2 26.3.1"}, "notes": ["The layers lie in the ab plane.", "A carrier's mass is the harmonic mean over directions.", "The distance to the next band is the least at one k-point, among the states within 0.1 eV of the edge.", "The masses are averaged over magnetic domains.", "The moments are held in their order, which a real crystal may have lost at 300 K. Another order, even of nearly the same energy, can halve or double a heavy mass.", "In reality an actinide's 5f bands are much changed by spin–orbit coupling and by correlation, which are left out, so the figures for any edge that is made of them are only a rough guide.", "The remaining notes are on the crystal's structure and ground state.", "A partly filled 5f shell has several states in r²SCAN, and a calculation can end in one that is up to 0.1 eV per atom above the lowest, with another gap and another ranking of the magnetic orders.", "The ground state's moments on neptunium are the spins alone, without the orbital moments that spin–orbit coupling brings. The real moments on neptunium, and their order, may be quite different, or they may vanish.", "r²SCAN puts the filled 5f levels of neptunium too high and the empty ones too low, so the real gap may be much wider than r²SCAN's, as it was by 1.5 to 2 eV in our tests of three dioxides.", "With spin–orbit coupling a gap in r²SCAN+rVV10 is usually too narrow, so it needn't be nearer the real one than the gap without.", "r²SCAN+rVV10 can choose the wrong magnetic order, or give one to a crystal that really has none."], "caution": "Some of these results are doubtful; see the notes after them.", "structure": {"cell": {"a": 7.586, "b": 12.998, "c": 7.496, "beta": 111.23}, "sites": [["Np", "4g", 0, 0.1422, 0], ["S", "4i", 0.1098, 0, 0.2914], ["S", "4i", 0.2853, 0, 0.1381], ["I", "8j", 0.2488, 0.1854, 0.7502]], "relaxed_in": "r²SCAN+rVV10", "starting_structure": "a calculated one from the Alexandria database"}, "values": {"electron_mass_mₑ": 17, "electron_masses_by_direction_mₑ": {"at 4° from [101]": 15, "along b": 17, "at 4° from [10−1]": 18}, "electron_mass_within_layers_mₑ": 17, "electron_density_of_states_mass_mₑ": 11, "effective_density_of_conduction_states_at_300_K_per_cm3": 9.4e+20, "distance_to_the_next_conduction_band_of_its_spin_eV": 0.0, "hole_mass_mₑ": 3.9, "hole_masses_by_direction_mₑ": {"along b": 2.0, "at 2° from the normal to the ab plane": 6.3, "at 2° from a": 9.0}, "hole_mass_within_layers_mₑ": 3.3, "hole_density_of_states_mass_mₑ": 3.8, "effective_density_of_valence_states_at_300_K_per_cm3": 1.9e+20, "distance_to_the_next_valence_band_of_its_spin_eV": 0.07}, "ground_state": {"method": "r²SCAN+rVV10", "program": "dft", "energy_above_hull_meV_per_atom": 11, "magnetic_order": "antiferromagnetic"}, "notes_on_the_results": {"notes": ["The gap of these bands, 0.92 eV, is well under HSE06's, 2.03, so their edges may be other states than the real ones, or have other shapes.", "The magnetic cell is twice as large as the crystal's primitive cell. That folds the bands, so the next band can be the same one, brought from another wavevector.", "The remaining notes are on the crystal's structure and ground state.", "In its magnetic order, a distortion shifts atoms by up to 0.02 Å, which is averaged out in the structure that is given."], "on_the_method": {"known_error": "We have no test on magnets or on bands as narrow as its electrons' and holes', whose masses depend strongly on the functional, and whose real carriers often hop as small polarons."}}, "run_times": {"this_property": ["r²SCAN+rVV10 single point with band energies, 6 runs (20 atoms, 72 k-points, spin-polarised): from 5.5 min (bands at 298 k-points) to 14 min (bands at 320 k-points) on 16 vCPUs, summing to 50 min.", "BoltzTraP2, band interpolation and Boltzmann transport (20 atoms, 24 bands, 460 irreducible k-points): 9 s on 4 vCPUs (AMD EPYC).", "Together these used 13 vCPU-hours."]}}